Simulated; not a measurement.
{"formula": "CaBiS2F", "space_group": "P4/nmm", "property": "effective masses", "method": {"name": "r²SCAN+rVV10 without spin–orbit coupling or phonons, as the bare bands' conductivity masses, averaged over each edge's carriers at 300 K", "program": "The DFT code and BoltzTraP2 26.3.1", "known_error": "In our tests on two lead chalcogenides, of whose gaps spin–orbit coupling takes much, masses without it were about four times the measured ones or more."}, "notes": ["A carrier's mass is the harmonic mean over directions.", "The distance to the next band is the least at one k-point, among the states within 0.1 eV of the edge.", "Coordinates of k are in the reciprocal axes of the conventional cell.", "The remaining notes are on the crystal's structure and ground state.", "The ground state's two gaps alone don't show whether spin–orbit coupling has inverted the bands.", "Without spin–orbit coupling, the gap in r²SCAN+rVV10 of a compound of Pb, Bi or Po can be far wider than the real one, as it is in PbTe and Bi₂Te₃.", "With spin–orbit coupling a gap in r²SCAN+rVV10 is usually too narrow, unless the bands are inverted, so it needn't be nearer the real one than the gap without."], "caution": "Some of these results are doubtful; see the notes after them.", "values": {"electron_mass_mₑ": 0.2, "electron_masses_by_direction_mₑ": {"in the ab plane": 0.13, "along c": 10}, "electron_density_of_states_mass_mₑ": 1.1, "effective_density_of_conduction_states_at_300_K_per_cm3": 2.9e+19, "conduction_bottom_at": "near k = (0.48, 0, 0)", "distance_to_the_next_conduction_band_eV": 0.0, "hole_mass_mₑ": 0.18, "hole_masses_by_direction_mₑ": {"in the ab plane": 0.12, "along c": 17}, "hole_density_of_states_mass_mₑ": 1.2, "effective_density_of_valence_states_at_300_K_per_cm3": 3.2e+19, "valence_top_at": "near k = (0.48, 0, 0)", "distance_to_the_next_valence_band_eV": 0.0}, "structure": {"origin_choice": 2, "cell": {"a": 3.93, "c": 13.745}, "sites": [["Ca", "2c", 0.25, 0.25, 0.0945], ["Bi", "2c", 0.25, 0.25, 0.6371], ["S", "2c", 0.25, 0.25, 0.3905], ["S", "2c", 0.25, 0.25, 0.8187], ["F", "2a", 0.75, 0.25, 0]], "relaxed_in": "r²SCAN+rVV10", "starting_structure": "a calculated one from the Alexandria database"}, "ground_state": {"method": "r²SCAN+rVV10", "program": "dft", "energy_above_hull_meV_per_atom": 26, "magnetic_order": "none"}, "notes_on_the_results": {"notes": ["Spin–orbit coupling, which is left out, takes much of HSE06's gap, so the real masses may be far from these, and even several times lighter.", "Spin–orbit coupling may invert these bands, which would make these masses false."]}, "run_times": {"this_property": ["r²SCAN+rVV10 single point with band energies, 2 runs (10 atoms, 50 k-points): 8 s (bands at 2 k-points) and 13 s (bands at 40 k-points) on 4 vCPUs (AMD EPYC).", "r²SCAN+rVV10 single point with band energies, 5 runs (10 atoms, 50 k-points): from 10 s (bands at 105 k-points) to 17 s (bands at 320 k-points) on 16 vCPUs (AMD EPYC), summing to 64 s.", "BoltzTraP2, band interpolation and Boltzmann transport (10 atoms, 4 bands, 599 irreducible k-points): 21 s on 4 vCPUs (AMD EPYC).", "Together these used 20 vCPU-minutes."]}}